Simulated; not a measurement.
{"material": "Hf₂Ni on GaP(001)", "family": "metallic compounds on III–V and II–VI semiconductors", "design": {"semiconductor": "GaP", "face": "(001)", "contact": "Hf2Ni"}, "name": "Hf₂Ni on GaP(001)", "semiconductor": "GaP", "semiconductor_face": "(001)", "contact": "Hf2Ni", "contact_structure": "relaxed from COD 1524523", "contact_space_group": "I4/mcm", "spin": "none, so any magnetic order is left out", "terminating_element": null, "segregated_element": null, "method": "Periodic cells of alternating semiconductor and contact, each with two interfaces and its own orientation of the contact, which takes the strain. The learned potential PET-MAD chose each cell's endings and arrangement. Our DFT code then relaxed all but the semiconductor's middle in r²SCAN (PAW, 480 eV). A barrier joins r²SCAN's Fermi level to the bulk's HSE06 band edges through the electrostatic potential in that middle, with spin–orbit coupling in the valence edge. It and the interface energy are means of the cell's two interfaces. The interface energy is against the bulk semiconductor and the strained contact, whose strain energy is the learned potential's, at the chemical potentials given, which are in the middle of any range that is left free, and against the pure element for any added atoms. That with no reservoir has each cell at the potentials that favour it least, of those that the two crystals allow. A relaxation has settled once its forces are under 0.12 eV/Å and the next step promises under 0.03 eV, or once they are under 0.35 eV/Å and two steps have gained under 0.03 eV.", "check_against_measurements": {"summary": "This method failed its comparison with measurements on such contacts. Against 47 published barriers of cleanly laid contacts on III–V crystals, nearly all pure metals and two on an antimony-covered face, it was 0.30 eV off (root mean square), and 0.19 eV too low on average. The difference between two contacts on one crystal was 0.22 eV off, which is worse than the 0.17 eV of predicting none, though the difference between two semiconductors under one metal did beat that. These compounds, the ordered alloys and interface energies are unchecked. So these values are this method's, and aren't known to be a real contact's.", "properties": {}}, "notes": ["every interface is clean and at 0 K; the search lets the outer 3 to 4 Å of each crystal mix, which for a reactive metal can take up most or all of the contact, as that may be only 11 Å thick", "the search is short and can miss the lowest arrangement, and the barriers have no image lowering or band bending", "the k-mesh is shifted to leave out the zone's centre, so states at a band's very edge aren't sampled; a negative barrier means that the Fermi level lies in the band, and its size is rough", "VASP supplied the band edges' small steps from the k-mesh to the true extrema, and the spin–orbit shift"], "caution": "Some of these results are doubtful; see the notes after them.", "electron_barrier_eV": 1.04, "hole_barrier_eV": 1.2, "hse06_band_gap_eV": 2.23, "interface_energy_J_per_m2": -0.39, "interface_energy_with_no_reservoir_J_per_m2": -0.03, "values_are": "means over the cells", "cells_without_a_result": 0, "barrier_standard_error_eV": 0.09, "barrier_standard_error_is": "from these cells' scatter", "chemical_potentials_against_the_elements_eV": {"Ga": -0.53, "P": -0.53, "Hf": -0.24, "Ni": -0.48}, "cells": [{"contact_face": "(110)", "contact_strains_percent": [4.1, 0.8], "area_angstrom2": 74.3, "formula": "Ga40Hf43Ni20P45", "electron_barrier_eV": 1.17, "hole_barrier_eV": 1.06, "interface_energy_J_per_m2": -0.47, "k_mesh": [6, 2, 1], "largest_force_eV_per_angstrom": 0.105, "relaxation_settled": true, "thickest_mixed_layer_angstrom": 2.6, "contact_atoms": 63, "contact_atoms_over_3.6_angstrom_from_the_semiconductors": 31, "structure_from_the_learned_potential": {"lattice_angstrom": [[3.854, 3.854, 0.0], [-11.561, 7.707, 0.0], [-4.585, 2.51, 38.124]], "species": ["Hf", "Hf", "Hf", "Ni", "Ni", "Ni", "Ni", "Ni", "Ni", "Hf", "Hf", "Hf", "P", "P", "Hf", "Hf", "Hf", "Hf", "Hf", "P", "P", "P", "Hf", "Hf", "Ga", "Ga", "Ga", "Ga", "Ga", "P", "P", "P", "P", "P", "Ga", "Ga", "Ga", "Ga", "Ga", "P", "P", "P", "P", "P", "Ga", "Ga", "Ga", "Ga", "Ga", "P", "P", "P", "P", "P", "Ga", "Ga", "Ga", "Ga", "Ga", "P", "P", "P", "P", "P", "Ga", "Ga", "Ga", "Ga", "Ga", "P", "P", "P", "P", "P", "Ga", "Ga", "Ga", "Ga", "Ga", "P", "P", "P", "P", "P", "Ga", "Ga", "Ga", "Ga", "Ga", "P", "P", "P", "P", "P", "Ga", "Ga", "Ga", "Ga", "Hf", "Ga", "Ni", "P", "Hf", "P", "Ni", "P", "Hf", "Hf", "Hf", "Hf", "P", "P", "Hf", "Hf", "Hf", "Ni", "Ni", "Ni", "Ni", "Ni", "Ni", "Hf", "Hf", "Hf", "Hf", "Hf", "Hf", "Hf", "Hf", "Hf", "Hf", "Hf", "Hf", "Ni", "Ni", "Ni", "Ni", "Ni", "Ni", "Hf", "Hf", "Hf", "Hf", "Hf", "Hf", "Hf", "Hf", "Hf"], "cartesian_positions_angstrom": [[-7.733, 5.794, -14.951], [2.531, 3.189, -14.596], [-2.578, 4.544, -14.605], [-5.17, 5.192, -14.076], [-6.448, 10.234, -14.088], [-8.348, 8.313, -14.077], [-3.253, 7.122, -14.066], [-1.937, 1.93, -13.821], [-0.017, 3.851, -13.801], [-5.795, 7.712, -13.605], [0.528, 1.324, -13.043], [-0.533, 6.371, -13.057], [-9.259, 7.27, -12.34], [-6.153, 4.252, -12.317], [-7.62, 9.452, -11.667], [-3.966, 5.948, -11.66], [1.751, 3.978, -11.567], [-1.755, 3.712, -11.576], [-7.708, 5.769, -11.057], [-5.789, 7.702, -11.033], [-0.145, 2.084, -10.553], [0.149, 5.615, -10.565], [-5.299, 3.537, -9.996], [-10.128, 7.993, -10.008], [-8.508, 10.091, -9.214], [-3.061, 5.286, -9.229], [-6.068, 5.887, -8.816], [-1.927, 1.923, -8.826], [-5.475, 9.514, -8.813], [2.017, 3.813, -7.575], [-2.021, 3.884, -7.572], [-1.946, 7.6, -7.502], [-9.612, 7.81, -7.511], [-5.781, 7.704, -7.405], [-7.669, 11.581, -6.117], [-3.835, 7.69, -6.107], [-7.727, 7.724, -6.108], [0.0, 3.854, -6.194], [-3.896, 3.837, -6.113], [0.0, 1.927, -4.769], [-7.708, 5.781, -4.769], [-7.708, 9.634, -4.769], [0.0, 5.781, -4.769], [-3.854, 5.781, -4.769], [-5.781, 9.634, -3.406], [-1.927, 5.781, -3.406], [-5.781, 5.781, -3.406], [1.927, 1.927, -3.406], [-1.927, 1.927, -3.406], [-9.634, 7.708, -2.044], [-1.927, 7.708, -2.044], [-5.781, 7.708, -2.044], [1.927, 3.854, -2.044], [-1.927, 3.854, -2.044], [-3.854, 7.708, -0.681], [0.0, 3.854, -0.681], [-3.854, 3.854, -0.681], [-7.708, 7.708, -0.681], [3.854, 3.854, -0.681], [-7.708, 5.781, 0.681], [0.0, 5.781, 0.681], [-3.854, 5.781, 0.681], [-7.708, 9.634, 0.681], [0.0, 1.927, 0.681], [-1.927, 5.781, 2.044], [-9.634, 9.634, 2.044], [-1.927, 1.927, 2.044], [-5.781, 5.781, 2.044], [-5.781, 9.634, 2.044], [-1.927, 7.708, 3.406], [1.927, 3.854, 3.406], [-1.927, 3.854, 3.406], [-5.781, 7.708, 3.406], [-9.634, 7.708, 3.406], [0.0, 3.854, 4.769], [-7.708, 7.708, 4.769], [3.854, 3.854, 4.769], [-3.854, 3.854, 4.769], [-3.854, 7.708, 4.769], [0.026, 5.759, 6.14], [-7.685, 9.623, 6.182], [-0.038, 1.935, 6.08], [-3.852, 5.781, 6.13], [-7.745, 5.795, 6.152], [-9.715, 9.611, 7.42], [-1.909, 5.671, 7.47], [-5.798, 5.858, 7.456], [-1.888, 1.961, 7.501], [-5.766, 9.624, 7.612], [-5.701, 3.841, 8.614], [-9.71, 7.77, 8.866], [1.924, 3.841, 8.783], [-1.899, 3.812, 9.003], [-5.638, 7.663, 9.017], [-4.141, 3.75, 10.262], [-3.536, 7.704, 10.156], [-7.828, 11.002, 10.206], [0.21, 4.367, 10.244], [-9.4, 8.754, 11.199], [-6.632, 8.099, 11.151], [-6.478, 5.717, 11.435], [-8.543, 6.394, 11.648], [-1.91, 3.318, 11.726], [-2.795, 5.915, 11.809], [-0.56, 5.855, 11.922], [-0.405, 1.16, 12.064], [-4.308, 7.908, 12.904], [-4.901, 4.668, 13.015], [-6.897, 10.258, 12.868], [0.833, 3.641, 13.02], [-9.297, 9.279, 13.806], [-3.279, 2.697, 13.779], [-7.319, 7.133, 13.924], [-2.039, 5.705, 14.348], [-0.621, 0.847, 14.654], [-6.616, 4.476, 15.021], [-1.367, 3.256, 15.063], [-4.71, 6.366, 15.058], [-9.72, 7.667, 15.257], [-7.748, 9.679, 15.303], [0.587, 5.04, 15.302], [-5.276, 8.97, 15.762], [-4.062, 3.853, 16.018], [1.259, 2.661, 16.087], [-1.844, 1.742, 17.495], [-8.216, 8.133, 17.498], [-3.167, 6.842, 17.336], [-1.011, 4.719, 17.427], [-11.215, 7.292, 17.499], [-6.129, 5.941, 17.334], [1.17, 2.554, 18.982], [-5.198, 8.915, 18.892], [-4.057, 3.889, 18.975], [-1.453, 3.24, 19.642], [-7.751, 9.575, 19.653], [-6.57, 4.462, 19.688], [0.467, 5.155, 19.644], [-9.688, 7.628, 19.652], [-4.624, 6.405, 19.684], [-2.106, 5.793, 20.43], [-0.752, 0.632, 20.299], [-7.116, 6.982, 20.41], [0.075, 3.601, 21.79], [-6.271, 9.987, 21.845], [-5.07, 4.911, 22.029], [-2.937, 2.765, 21.838], [-9.289, 9.15, 21.79], [-4.148, 7.84, 22.015]]}, "structure_relaxed_in_r2scan": {"lattice_angstrom": [[3.854, 3.854, 0.0], [-11.561, 7.707, 0.0], [-4.568, 2.479, 38.084]], "species": ["Hf", "Hf", "Hf", "Ni", "Ni", "Ni", "Ni", "Ni", "Ni", "Hf", "Hf", "Hf", "P", "P", "Hf", "Hf", "Hf", "Hf", "Hf", "P", "P", "P", "Hf", "Hf", "Ga", "Ga", "Ga", "Ga", "Ga", "P", "P", "P", "P", "P", "Ga", "Ga", "Ga", "Ga", "Ga", "P", "P", "P", "P", "P", "Ga", "Ga", "Ga", "Ga", "Ga", "P", "P", "P", "P", "P", "Ga", "Ga", "Ga", "Ga", "Ga", "P", "P", "P", "P", "P", "Ga", "Ga", "Ga", "Ga", "Ga", "P", "P", "P", "P", "P", "Ga", "Ga", "Ga", "Ga", "Ga", "P", "P", "P", "P", "P", "Ga", "Ga", "Ga", "Ga", "Ga", "P", "P", "P", "P", "P", "Ga", "Ga", "Ga", "Ga", "Hf", "Ga", "Ni", "P", "Hf", "P", "Ni", "P", "Hf", "Hf", "Hf", "Hf", "P", "P", "Hf", "Hf", "Hf", "Ni", "Ni", "Ni", "Ni", "Ni", "Ni", "Hf", "Hf", "Hf", "Hf", "Hf", "Hf", "Hf", "Hf", "Hf", "Hf", "Hf", "Hf", "Ni", "Ni", "Ni", "Ni", "Ni", "Ni", "Hf", "Hf", "Hf", "Hf", "Hf", "Hf", "Hf", "Hf", "Hf"], "cartesian_positions_angstrom": [[-7.743, 5.793, -14.921], [2.5, 3.181, -14.568], [-2.55, 4.543, -14.584], [-5.164, 5.195, -14.06], [-6.458, 10.227, -14.056], [-8.337, 8.265, -14.04], [-3.271, 7.17, -14.037], [-1.939, 1.929, -13.761], [-0.016, 3.851, -13.724], [-5.798, 7.704, -13.598], [0.519, 1.299, -13.051], [-0.535, 6.391, -13.071], [-9.282, 7.258, -12.288], [-6.137, 4.265, -12.28], [-7.645, 9.433, -11.706], [-3.937, 5.959, -11.712], [1.775, 3.93, -11.503], [-1.779, 3.747, -11.538], [-7.712, 5.763, -11.02], [-5.79, 7.695, -11.03], [-0.172, 2.08, -10.562], [0.162, 5.613, -10.586], [-5.269, 3.539, -9.995], [-10.161, 7.993, -10.002], [-8.476, 10.042, -9.199], [-3.096, 5.334, -9.219], [-5.932, 5.884, -8.833], [-1.938, 1.924, -8.829], [-5.643, 9.506, -8.841], [2.027, 3.799, -7.594], [-2.036, 3.901, -7.592], [-1.958, 7.578, -7.493], [-9.604, 7.834, -7.501], [-5.782, 7.699, -7.408], [-7.669, 11.592, -6.131], [-3.839, 7.699, -6.113], [-7.725, 7.714, -6.114], [-0.003, 3.853, -6.216], [-3.896, 3.825, -6.126], [0.0, 1.927, -4.769], [-7.708, 5.781, -4.769], [-7.708, 9.634, -4.769], [0.0, 5.781, -4.769], [-3.854, 5.781, -4.769], [-5.781, 9.634, -3.406], [-1.927, 5.781, -3.406], [-5.781, 5.781, -3.406], [1.927, 1.927, -3.406], [-1.927, 1.927, -3.406], [-9.634, 7.708, -2.044], [-1.927, 7.708, -2.044], [-5.781, 7.708, -2.044], [1.927, 3.854, -2.044], [-1.927, 3.854, -2.044], [-3.854, 7.708, -0.681], [0.0, 3.854, -0.681], [-3.854, 3.854, -0.681], [-7.708, 7.708, -0.681], [3.854, 3.854, -0.681], [-7.708, 5.781, 0.681], [0.0, 5.781, 0.681], [-3.854, 5.781, 0.681], [-7.708, 9.634, 0.681], [0.0, 1.927, 0.681], [-1.927, 5.781, 2.044], [-9.634, 9.634, 2.044], [-1.927, 1.927, 2.044], [-5.781, 5.781, 2.044], [-5.781, 9.634, 2.044], [-1.927, 7.708, 3.406], [1.927, 3.854, 3.406], [-1.927, 3.854, 3.406], [-5.781, 7.708, 3.406], [-9.634, 7.708, 3.406], [0.0, 3.854, 4.769], [-7.708, 7.708, 4.769], [3.854, 3.854, 4.769], [-3.854, 3.854, 4.769], [-3.854, 7.708, 4.769], [0.032, 5.758, 6.128], [-7.689, 9.62, 6.186], [-0.033, 1.934, 6.066], [-3.847, 5.781, 6.122], [-7.727, 5.794, 6.164], [-9.723, 9.585, 7.425], [-1.906, 5.662, 7.454], [-5.772, 5.858, 7.482], [-1.879, 1.94, 7.496], [-5.754, 9.621, 7.635], [-5.673, 3.82, 8.612], [-9.705, 7.78, 8.909], [1.915, 3.821, 8.758], [-1.862, 3.796, 8.971], [-5.614, 7.665, 9.053], [-4.03, 3.606, 10.169], [-3.485, 7.719, 10.18], [-7.857, 10.971, 10.166], [0.239, 4.25, 10.287], [-9.541, 8.798, 11.31], [-6.73, 8.095, 11.152], [-6.588, 5.758, 11.446], [-8.631, 6.461, 11.707], [-1.887, 3.315, 11.783], [-2.821, 5.907, 11.807], [-0.6, 5.857, 11.886], [-0.563, 1.049, 12.032], [-4.353, 7.966, 12.889], [-4.905, 4.686, 12.944], [-6.995, 10.234, 12.878], [0.856, 3.795, 13.078], [-9.354, 9.384, 13.866], [-3.321, 2.735, 13.758], [-7.324, 7.141, 13.976], [-2.045, 5.776, 14.35], [-0.498, 0.986, 14.644], [-6.632, 4.501, 15.01], [-1.363, 3.35, 15.026], [-4.738, 6.391, 15.039], [-9.68, 7.707, 15.277], [-7.71, 9.685, 15.309], [0.617, 5.164, 15.354], [-5.261, 8.941, 15.798], [-4.058, 3.945, 16.024], [1.338, 2.813, 16.156], [-1.807, 1.788, 17.478], [-8.216, 8.169, 17.481], [-3.171, 6.875, 17.347], [-0.98, 4.746, 17.42], [-11.208, 7.326, 17.485], [-6.138, 5.962, 17.325], [1.146, 2.537, 18.991], [-5.188, 8.909, 18.891], [-4.082, 3.889, 18.976], [-1.479, 3.246, 19.647], [-7.749, 9.579, 19.654], [-6.575, 4.458, 19.718], [0.475, 5.15, 19.639], [-9.683, 7.617, 19.633], [-4.62, 6.398, 19.7], [-2.112, 5.783, 20.462], [-0.757, 0.612, 20.276], [-7.105, 6.975, 20.432], [0.077, 3.576, 21.789], [-6.262, 9.959, 21.837], [-5.054, 4.88, 22.062], [-2.948, 2.74, 21.843], [-9.293, 9.125, 21.781], [-4.154, 7.831, 22.027]]}}, {"contact_face": "(110)", "contact_strains_percent": [4.6, 0.3], "area_angstrom2": 74.3, "formula": "Ga44Hf41Ni20P50", "electron_barrier_eV": 1.09, "hole_barrier_eV": 1.15, "interface_energy_J_per_m2": -0.4, "k_mesh": [6, 2, 1], "largest_force_eV_per_angstrom": 0.113, "relaxation_settled": true, "thickest_mixed_layer_angstrom": 3.9, "contact_atoms": 61, "contact_atoms_over_3.6_angstrom_from_the_semiconductors": 29, "structure_from_the_learned_potential": {"lattice_angstrom": [[3.854, 3.854, 0.0], [-11.561, 7.707, 0.0], [6.028, -3.091, 39.733]], "species": ["Hf", "Hf", "Hf", "Ni", "Ni", "Ni", "Ni", "Ni", "Ni", "Hf", "Hf", "Hf", "P", "P", "Ni", "Hf", "Hf", "Hf", "P", "Hf", "Hf", "P", "P", "Ga", "Ga", "Ga", "Ni", "Ga", "Ga", "Hf", "P", "P", "P", "P", "P", "Ga", "Ga", "Ga", "Ga", "Ga", "P", "P", "P", "P", "P", "Ga", "Ga", "Ga", "Ga", "Ga", "P", "P", "P", "P", "P", "Ga", "Ga", "Ga", "Ga", "Ga", "P", "P", "P", "P", "P", "Ga", "Ga", "Ga", "Ga", "Ga", "P", "P", "P", "P", "P", "Ga", "Ga", "Ga", "Ga", "Ga", "P", "P", "P", "P", "P", "Ga", "Ga", "Ga", "Ga", "Ga", "P", "P", "P", "P", "P", "Ga", "Ga", "Ga", "Ga", "Ga", "P", "P", "P", "P", "P", "Ga", "Ga", "Ga", "Hf", "Ga", "Hf", "P", "Hf", "P", "Hf", "Hf", "P", "P", "P", "Hf", "Hf", "Hf", "Ni", "Ni", "Ni", "Ni", "Ni", "Ni", "Hf", "Hf", "Hf", "Hf", "Hf", "Hf", "Hf", "Hf", "Hf", "Hf", "Hf", "Hf", "Ni", "Ni", "Ni", "Ni", "Ni", "Ni", "Hf", "Hf", "Hf", "Hf", "Hf", "Hf", "Hf", "Hf", "Hf"], "cartesian_positions_angstrom": [[1.681, 4.426, -17.466], [-3.57, 5.623, -17.234], [-8.613, 6.766, -17.125], [-11.183, 7.611, -16.739], [-5.407, 3.726, -16.475], [-0.252, 2.404, -16.525], [-6.754, 8.761, -16.387], [-0.896, 5.08, -16.383], [-6.078, 6.211, -16.25], [-9.32, 9.514, -15.845], [-2.647, 3.054, -15.727], [-4.226, 8.136, -15.143], [0.553, 3.975, -15.096], [-2.37, 6.158, -14.966], [2.711, 4.452, -15.011], [-6.644, 10.612, -14.501], [-4.785, 4.859, -14.257], [-7.252, 7.285, -14.177], [-9.303, 8.802, -13.34], [-0.16, 2.186, -13.285], [-0.65, 5.359, -13.303], [-2.593, 3.435, -13.159], [-5.437, 9.088, -12.872], [2.706, 3.51, -12.688], [-4.674, 6.844, -12.402], [-6.757, 4.999, -12.239], [-7.514, 9.21, -12.182], [-4.324, 3.927, -11.51], [0.649, 3.836, -11.314], [-9.68, 7.387, -11.207], [0.098, 1.733, -10.408], [-0.069, 5.788, -10.26], [-7.691, 5.949, -10.218], [-3.97, 5.88, -10.259], [-7.664, 9.713, -10.11], [-1.849, 1.903, -8.972], [-1.998, 5.79, -8.88], [-5.834, 5.855, -8.806], [1.947, 1.972, -8.83], [-5.738, 9.458, -8.785], [-1.934, 3.831, -7.569], [-9.618, 7.675, -7.514], [-5.786, 3.864, -7.524], [1.902, 3.891, -7.506], [-5.758, 7.666, -7.362], [-7.702, 11.56, -6.14], [-3.803, 7.706, -6.091], [-7.733, 7.715, -6.098], [-0.024, 3.865, -6.136], [-3.852, 3.844, -6.15], [0.0, 1.927, -4.769], [-7.708, 5.781, -4.769], [-7.708, 9.634, -4.769], [0.0, 5.781, -4.769], [-3.854, 5.781, -4.769], [-5.781, 9.634, -3.406], [-1.927, 5.781, -3.406], [-5.781, 5.781, -3.406], [1.927, 1.927, -3.406], [-1.927, 1.927, -3.406], [-9.634, 7.708, -2.044], [-1.927, 7.708, -2.044], [-5.781, 7.708, -2.044], [1.927, 3.854, -2.044], [-1.927, 3.854, -2.044], [-3.854, 7.708, -0.681], [0.0, 3.854, -0.681], [-3.854, 3.854, -0.681], [-7.708, 7.708, -0.681], [3.854, 3.854, -0.681], [-7.708, 5.781, 0.681], [0.0, 5.781, 0.681], [-3.854, 5.781, 0.681], [-7.708, 9.634, 0.681], [0.0, 1.927, 0.681], [-1.927, 5.781, 2.044], [-9.634, 9.634, 2.044], [-1.927, 1.927, 2.044], [-5.781, 5.781, 2.044], [-5.781, 9.634, 2.044], [-1.927, 7.708, 3.406], [1.927, 3.854, 3.406], [-1.927, 3.854, 3.406], [-5.781, 7.708, 3.406], [-9.634, 7.708, 3.406], [0.0, 3.854, 4.769], [-7.708, 7.708, 4.769], [3.854, 3.854, 4.769], [-3.854, 3.854, 4.769], [-3.854, 7.708, 4.769], [0.085, 5.776, 6.102], [-7.78, 9.65, 6.202], [0.005, 1.925, 6.176], [-3.811, 5.787, 6.116], [-7.761, 5.768, 6.092], [-5.817, 5.717, 7.354], [-5.8, 9.699, 7.488], [-1.814, 5.796, 7.424], [-1.898, 1.906, 7.562], [1.849, 1.979, 7.67], [-5.829, 7.636, 8.683], [-1.885, 3.912, 8.801], [-5.538, 3.883, 8.815], [-9.793, 7.666, 8.983], [1.791, 3.942, 9.16], [-3.722, 7.112, 9.644], [-7.778, 8.396, 9.955], [-7.861, 10.777, 10.332], [-3.63, 4.298, 10.578], [-0.31, 3.744, 10.622], [-5.898, 6.85, 11.3], [-4.078, 9.006, 11.324], [-1.482, 1.243, 11.809], [-0.102, 5.879, 11.935], [-9.466, 7.323, 11.998], [-2.339, 7.081, 12.152], [0.859, 2.041, 12.216], [-4.42, 5.527, 12.855], [-7.175, 8.113, 13.054], [-8.644, 10.302, 13.501], [-2.5, 3.849, 13.494], [-7.672, 5.278, 13.884], [0.025, 3.134, 14.073], [0.662, 0.705, 14.125], [-0.668, 5.749, 14.127], [-5.672, 7.027, 14.309], [-6.3, 9.71, 14.345], [-5.246, 4.388, 14.481], [1.888, 5.082, 15.033], [-3.186, 6.361, 15.17], [-8.467, 7.767, 15.26], [-5.336, 8.563, 16.645], [-4.011, 3.335, 16.552], [1.096, 2.178, 16.474], [-6.221, 5.571, 16.674], [-1.096, 4.242, 16.462], [-7.552, 10.761, 16.574], [-3.163, 6.364, 18.104], [1.906, 5.114, 17.998], [-8.386, 7.757, 18.146], [-5.091, 4.445, 18.783], [-0.028, 3.19, 18.775], [-6.452, 9.671, 18.806], [-5.784, 7.079, 18.791], [-0.623, 5.712, 18.8], [-10.951, 8.383, 18.791], [-3.855, 8.979, 19.441], [-2.532, 3.779, 19.551], [-9.046, 10.323, 19.535], [-4.663, 6.018, 20.91], [0.438, 4.621, 21.102], [-9.812, 7.319, 21.023], [-1.706, 6.813, 20.976], [-0.498, 1.685, 21.071], [-6.899, 8.199, 21.014]]}, "structure_relaxed_in_r2scan": {"lattice_angstrom": [[3.854, 3.854, 0.0], [-11.561, 7.707, 0.0], [6.038, -3.094, 39.716]], "species": ["Hf", "Hf", "Hf", "Ni", "Ni", "Ni", "Ni", "Ni", "Ni", "Hf", "Hf", "Hf", "P", "P", "Ni", "Hf", "Hf", "Hf", "P", "Hf", "Hf", "P", "P", "Ga", "Ga", "Ga", "Ni", "Ga", "Ga", "Hf", "P", "P", "P", "P", "P", "Ga", "Ga", "Ga", "Ga", "Ga", "P", "P", "P", "P", "P", "Ga", "Ga", "Ga", "Ga", "Ga", "P", "P", "P", "P", "P", "Ga", "Ga", "Ga", "Ga", "Ga", "P", "P", "P", "P", "P", "Ga", "Ga", "Ga", "Ga", "Ga", "P", "P", "P", "P", "P", "Ga", "Ga", "Ga", "Ga", "Ga", "P", "P", "P", "P", "P", "Ga", "Ga", "Ga", "Ga", "Ga", "P", "P", "P", "P", "P", "Ga", "Ga", "Ga", "Ga", "Ga", "P", "P", "P", "P", "P", "Ga", "Ga", "Ga", "Hf", "Ga", "Hf", "P", "Hf", "P", "Hf", "Hf", "P", "P", "P", "Hf", "Hf", "Hf", "Ni", "Ni", "Ni", "Ni", "Ni", "Ni", "Hf", "Hf", "Hf", "Hf", "Hf", "Hf", "Hf", "Hf", "Hf", "Hf", "Hf", "Hf", "Ni", "Ni", "Ni", "Ni", "Ni", "Ni", "Hf", "Hf", "Hf", "Hf", "Hf", "Hf", "Hf", "Hf", "Hf"], "cartesian_positions_angstrom": [[1.677, 4.438, -17.486], [-3.607, 5.585, -17.281], [-8.58, 6.812, -17.181], [-11.166, 7.62, -16.76], [-5.437, 3.72, -16.442], [-0.233, 2.406, -16.497], [-6.758, 8.789, -16.438], [-0.905, 5.101, -16.385], [-6.089, 6.205, -16.271], [-9.304, 9.529, -15.835], [-2.608, 3.062, -15.707], [-4.246, 8.158, -15.278], [0.556, 4.033, -15.094], [-2.45, 6.102, -15.007], [2.732, 4.439, -15.042], [-6.592, 10.613, -14.544], [-4.767, 4.866, -14.251], [-7.22, 7.31, -14.233], [-9.276, 8.788, -13.346], [-0.112, 2.178, -13.298], [-0.753, 5.36, -13.308], [-2.597, 3.375, -13.144], [-5.45, 9.071, -12.91], [2.715, 3.507, -12.735], [-4.636, 6.864, -12.412], [-6.747, 5.017, -12.238], [-7.502, 9.224, -12.182], [-4.296, 3.903, -11.493], [0.629, 3.85, -11.342], [-9.71, 7.408, -11.236], [0.112, 1.733, -10.4], [-0.074, 5.776, -10.23], [-7.701, 5.97, -10.233], [-3.959, 5.856, -10.252], [-7.673, 9.723, -10.101], [-1.847, 1.908, -8.973], [-2.008, 5.766, -8.868], [-5.839, 5.846, -8.823], [1.945, 1.983, -8.83], [-5.739, 9.464, -8.79], [-1.934, 3.82, -7.544], [-9.614, 7.68, -7.523], [-5.791, 3.858, -7.522], [1.91, 3.896, -7.493], [-5.761, 7.66, -7.368], [-7.694, 11.559, -6.15], [-3.808, 7.704, -6.099], [-7.736, 7.711, -6.11], [-0.019, 3.865, -6.14], [-3.858, 3.842, -6.155], [0.0, 1.927, -4.769], [-7.708, 5.781, -4.769], [-7.708, 9.634, -4.769], [0.0, 5.781, -4.769], [-3.854, 5.781, -4.769], [-5.781, 9.634, -3.406], [-1.927, 5.781, -3.406], [-5.781, 5.781, -3.406], [1.927, 1.927, -3.406], [-1.927, 1.927, -3.406], [-9.634, 7.708, -2.044], [-1.927, 7.708, -2.044], [-5.781, 7.708, -2.044], [1.927, 3.854, -2.044], [-1.927, 3.854, -2.044], [-3.854, 7.708, -0.681], [0.0, 3.854, -0.681], [-3.854, 3.854, -0.681], [-7.708, 7.708, -0.681], [3.854, 3.854, -0.681], [-7.708, 5.781, 0.681], [0.0, 5.781, 0.681], [-3.854, 5.781, 0.681], [-7.708, 9.634, 0.681], [0.0, 1.927, 0.681], [-1.927, 5.781, 2.044], [-9.634, 9.634, 2.044], [-1.927, 1.927, 2.044], [-5.781, 5.781, 2.044], [-5.781, 9.634, 2.044], [-1.927, 7.708, 3.406], [1.927, 3.854, 3.406], [-1.927, 3.854, 3.406], [-5.781, 7.708, 3.406], [-9.634, 7.708, 3.406], [0.0, 3.854, 4.769], [-7.708, 7.708, 4.769], [3.854, 3.854, 4.769], [-3.854, 3.854, 4.769], [-3.854, 7.708, 4.769], [0.082, 5.782, 6.096], [-7.769, 9.648, 6.188], [-0.01, 1.922, 6.155], [-3.824, 5.793, 6.121], [-7.752, 5.767, 6.099], [-5.821, 5.719, 7.404], [-5.796, 9.694, 7.502], [-1.818, 5.822, 7.418], [-1.909, 1.898, 7.568], [1.838, 1.969, 7.629], [-5.872, 7.657, 8.722], [-1.884, 3.927, 8.768], [-5.553, 3.867, 8.85], [-9.77, 7.688, 8.967], [1.765, 3.911, 9.097], [-3.759, 7.07, 9.632], [-7.795, 8.459, 10.044], [-7.864, 10.893, 10.285], [-3.603, 4.256, 10.584], [-0.307, 3.726, 10.573], [-5.883, 6.838, 11.334], [-4.07, 9.017, 11.317], [-1.49, 1.237, 11.946], [-0.14, 5.864, 11.891], [-9.519, 7.256, 12.057], [-2.384, 7.076, 12.125], [0.855, 2.031, 12.245], [-4.372, 5.505, 12.828], [-7.181, 8.07, 13.084], [-8.681, 10.266, 13.607], [-2.524, 3.824, 13.541], [-7.617, 5.278, 13.902], [0.045, 3.129, 14.103], [0.659, 0.701, 14.166], [-0.614, 5.715, 14.108], [-5.635, 7.02, 14.323], [-6.308, 9.694, 14.297], [-5.206, 4.39, 14.47], [1.951, 5.083, 15.087], [-3.146, 6.37, 15.201], [-8.49, 7.751, 15.301], [-5.304, 8.588, 16.635], [-4.008, 3.346, 16.531], [1.088, 2.169, 16.492], [-6.205, 5.58, 16.665], [-1.08, 4.251, 16.45], [-7.544, 10.723, 16.587], [-3.134, 6.385, 18.094], [1.924, 5.117, 18.013], [-8.393, 7.733, 18.162], [-5.057, 4.45, 18.764], [-0.036, 3.196, 18.747], [-6.455, 9.676, 18.808], [-5.786, 7.082, 18.778], [-0.586, 5.722, 18.782], [-10.96, 8.372, 18.801], [-3.827, 8.981, 19.422], [-2.506, 3.813, 19.527], [-9.075, 10.301, 19.528], [-4.649, 6.043, 20.87], [0.442, 4.614, 21.084], [-9.796, 7.328, 21.042], [-1.68, 6.814, 20.942], [-0.491, 1.675, 21.071], [-6.894, 8.215, 21.0]]}}, {"contact_face": "(100)", "contact_strains_percent": [4.5, -0.6], "area_angstrom2": 104.0, "formula": "Ga56Hf52Ni24P63", "electron_barrier_eV": 0.86, "hole_barrier_eV": 1.38, "interface_energy_J_per_m2": -0.31, "rough_electron_barriers_at_the_semiconductors_upper_and_lower_faces_from_the_field_in_its_middle_eV": [0.97, 0.74], "depth_of_the_deepest_atom_whose_bonding_differs_from_the_bulks_angstrom": 4.0, "k_mesh": [4, 2, 1], "largest_force_eV_per_angstrom": 0.07, "relaxation_settled": true, "thickest_mixed_layer_angstrom": 3.4, "contact_atoms": 76, "contact_atoms_over_3.6_angstrom_from_the_semiconductors": 34, "structure_from_the_learned_potential": {"lattice_angstrom": [[3.854, 7.707, 0.0], [-11.561, 3.854, 0.0], [3.67, 2.831, 35.869]], "species": ["Hf", "Hf", "Hf", "Hf", "Hf", "Hf", "Hf", "Hf", "Hf", "Hf", "Hf", "Hf", "Ni", "Ni", "Ni", "Ni", "Ni", "Ni", "Hf", "Hf", "Hf", "Hf", "Hf", "P", "Hf", "P", "P", "P", "P", "P", "P", "Hf", "Hf", "Ga", "Ga", "Ga", "Ga", "Ga", "Ga", "Ga", "P", "P", "P", "P", "P", "P", "P", "Ga", "Ga", "Ga", "Ga", "Ga", "Ga", "Ga", "P", "P", "P", "P", "P", "P", "P", "Ga", "Ga", "Ga", "Ga", "Ga", "Ga", "Ga", "P", "P", "P", "P", "P", "P", "P", "Ga", "Ga", "Ga", "Ga", "Ga", "Ga", "Ga", "P", "P", "P", "P", "P", "P", "P", "Ga", "Ga", "Ga", "Ga", "Ga", "Ga", "Ga", "P", "P", "P", "P", "P", "P", "P", "Ga", "Ga", "Ga", "Ga", "Ga", "Ga", "Ga", "P", "P", "P", "P", "P", "P", "P", "Ga", "Ga", "Ga", "Ga", "Ga", "Ga", "Ga", "P", "P", "P", "P", "P", "P", "P", "Ga", "Ga", "Ga", "Ga", "Ga", "Ga", "Ga", "Hf", "Hf", "Ni", "P", "P", "P", "P", "P", "P", "Hf", "Hf", "Hf", "Hf", "Hf", "Hf", "Ni", "Ni", "Ni", "Ni", "Ni", "P", "Hf", "Hf", "Hf", "Hf", "Hf", "Hf", "Hf", "Hf", "Hf", "Hf", "Hf", "Hf", "Ni", "Ni", "Ni", "Ni", "Ni", "Ni", "Hf", "Hf", "Hf", "Hf", "Hf", "Hf", "Hf", "Hf", "Hf", "Hf", "Hf", "Hf", "Ni", "Ni", "Ni", "Ni", "Ni", "Ni"], "cartesian_positions_angstrom": [[-7.528, 4.522, -14.552], [2.758, 7.112, -14.597], [-4.618, 3.065, -14.6], [-5.862, 9.475, -14.565], [0.523, 4.342, -14.577], [-2.439, 5.766, -14.562], [-0.142, 7.507, -13.743], [-3.036, 8.967, -13.64], [-10.357, 5.042, -13.584], [-5.266, 6.306, -13.58], [-8.225, 7.776, -13.556], [-1.762, 2.563, -13.627], [1.655, 5.752, -12.453], [-0.914, 5.003, -12.352], [-7.323, 10.207, -12.396], [-8.536, 3.14, -12.352], [-3.521, 4.425, -12.326], [-6.081, 3.889, -12.116], [-4.399, 1.869, -11.588], [-7.912, 5.835, -11.357], [0.653, 3.142, -11.279], [-5.627, 8.453, -11.376], [-2.598, 6.784, -11.41], [0.244, 7.172, -11.21], [-1.234, 0.451, -11.513], [-10.122, 4.17, -11.117], [-3.173, 9.405, -11.043], [-5.1, 5.757, -11.026], [-2.104, 3.049, -11.087], [-8.329, 8.652, -10.957], [-0.104, 5.379, -10.003], [-3.913, 4.092, -9.499], [-8.021, 3.52, -9.571], [2.05, 5.622, -8.927], [-9.663, 5.971, -8.96], [-1.475, 9.412, -8.997], [-6.517, 5.982, -8.933], [-0.954, 2.087, -8.962], [-5.999, 9.417, -8.805], [-2.031, 5.883, -8.743], [2.035, 7.75, -7.754], [-5.898, 3.84, -7.725], [-9.665, 3.88, -7.536], [-1.969, 3.792, -7.541], [-9.582, 7.728, -7.377], [-1.87, 7.748, -7.403], [-5.839, 7.613, -7.372], [-0.057, -0.009, -6.161], [0.005, 3.869, -6.105], [-7.759, 3.86, -6.105], [-7.721, 7.712, -6.023], [0.127, 7.717, -6.169], [-3.89, 3.828, -6.123], [-3.837, 7.711, -6.108], [0.0, 1.927, -4.769], [0.0, 5.781, -4.769], [-7.708, 5.781, -4.769], [-7.708, 9.634, -4.769], [-3.854, 1.927, -4.769], [-3.854, 5.781, -4.769], [-3.854, 9.634, -4.769], [-5.781, 9.634, -3.406], [-9.634, 5.781, -3.406], [-1.927, 9.634, -3.406], [-5.781, 5.781, -3.406], [1.927, 5.781, -3.406], [-1.927, 1.927, -3.406], [-1.927, 5.781, -3.406], [-9.634, 3.854, -2.044], [1.927, 3.854, -2.044], [-5.781, 3.854, -2.044], [-5.781, 7.708, -2.044], [1.927, 7.708, -2.044], [-1.927, 3.854, -2.044], [-1.927, 7.708, -2.044], [-3.854, 7.708, -0.681], [-7.708, 3.854, -0.681], [0.0, 7.708, -0.681], [-3.854, 3.854, -0.681], [-7.708, 7.708, -0.681], [3.854, 7.708, -0.681], [0.0, 3.854, -0.681], [-3.854, 9.634, 0.681], [-7.708, 5.781, 0.681], [-3.854, 1.927, 0.681], [-3.854, 5.781, 0.681], [-7.708, 9.634, 0.681], [0.0, 1.927, 0.681], [0.0, 5.781, 0.681], [-1.927, 5.781, 2.044], [-1.927, 9.634, 2.044], [1.927, 5.781, 2.044], [-1.927, 1.927, 2.044], [-5.781, 5.781, 2.044], [-5.781, 9.634, 2.044], [-9.634, 5.781, 2.044], [-1.927, 7.708, 3.406], [-5.781, 3.854, 3.406], [1.927, 7.708, 3.406], [-1.927, 3.854, 3.406], [-5.781, 7.708, 3.406], [-9.634, 3.854, 3.406], [1.927, 3.854, 3.406], [0.0, 3.854, 4.769], [0.0, 7.708, 4.769], [-7.708, 7.708, 4.769], [3.854, 7.708, 4.769], [-3.854, 3.854, 4.769], [-3.854, 7.708, 4.769], [-7.708, 3.854, 4.769], [0.049, 5.79, 6.155], [-3.878, 1.925, 6.13], [-7.756, 9.621, 6.157], [-0.028, 1.919, 6.119], [-3.799, 5.784, 6.141], [-3.858, 9.638, 6.113], [-7.726, 5.78, 6.151], [-5.793, 9.637, 7.415], [-5.75, 5.756, 7.427], [-1.954, 9.605, 7.467], [-9.683, 5.851, 7.487], [-1.961, 1.928, 7.475], [-1.852, 5.801, 7.519], [1.927, 5.761, 7.614], [-1.855, 3.846, 8.817], [-5.679, 7.676, 8.822], [-9.714, 3.849, 8.839], [-5.782, 3.839, 8.854], [1.879, 7.755, 8.928], [1.908, 3.818, 8.998], [-1.844, 7.756, 8.978], [-0.065, 0.647, 10.16], [-7.761, 4.465, 10.183], [-7.652, 7.143, 10.206], [-3.724, 4.108, 10.223], [-3.752, 6.906, 10.22], [-0.072, 3.464, 10.357], [0.106, 7.844, 10.5], [-5.505, 9.527, 10.651], [-6.118, 2.184, 10.914], [-7.762, 8.78, 11.957], [-7.129, 10.87, 12.195], [-3.927, 8.163, 12.38], [-0.688, 4.985, 12.401], [-9.253, 6.428, 12.516], [-2.717, 1.622, 12.534], [-5.859, 4.113, 12.587], [-3.449, 5.249, 12.702], [-0.089, 1.761, 12.754], [1.716, 6.516, 12.828], [-1.205, 7.857, 12.907], [-8.52, 3.96, 12.922], [-6.572, 6.735, 12.943], [-5.584, 9.2, 13.65], [-4.348, 2.738, 13.703], [-2.961, 9.796, 13.744], [-1.81, 3.432, 13.78], [0.952, 4.055, 13.802], [-8.308, 8.531, 14.109], [-3.878, 7.338, 14.938], [-7.345, 11.045, 14.94], [-0.884, 5.853, 14.984], [-2.596, 0.864, 15.018], [-9.001, 6.036, 15.102], [-6.077, 4.633, 15.103], [-8.404, 2.832, 15.982], [-3.232, 4.119, 15.967], [-0.289, 2.683, 15.986], [-1.58, 9.095, 15.991], [-6.665, 7.809, 16.033], [1.874, 5.486, 16.106], [-4.946, 5.979, 17.08], [0.142, 7.269, 17.085], [-10.125, 4.679, 17.074], [-7.536, 5.328, 17.159], [-2.409, 6.615, 17.066], [2.75, 7.91, 17.087], [-5.791, 3.492, 18.124], [-0.67, 4.806, 18.088], [-7.084, 9.927, 18.107], [-4.139, 8.451, 18.106], [-2.872, 2.004, 18.111], [-9.277, 7.168, 18.148], [-8.635, 3.936, 19.18], [-3.491, 5.267, 19.166], [1.631, 6.531, 19.177], [-6.424, 6.732, 19.187], [-1.337, 7.997, 19.197], [-0.03, 1.561, 19.138], [-8.169, 8.554, 20.182], [-3.057, 9.843, 20.202], [-1.786, 3.395, 20.121], [0.799, 4.047, 20.183], [-5.605, 9.205, 20.224], [-4.34, 2.764, 20.205]]}, "structure_relaxed_in_r2scan": {"lattice_angstrom": [[3.854, 7.707, 0.0], [-11.561, 3.854, 0.0], [3.684, 2.805, 35.842]], "species": ["Hf", "Hf", "Hf", "Hf", "Hf", "Hf", "Hf", "Hf", "Hf", "Hf", "Hf", "Hf", "Ni", "Ni", "Ni", "Ni", "Ni", "Ni", "Hf", "Hf", "Hf", "Hf", "Hf", "P", "Hf", "P", "P", "P", "P", "P", "P", "Hf", "Hf", "Ga", "Ga", "Ga", "Ga", "Ga", "Ga", "Ga", "P", "P", "P", "P", "P", "P", "P", "Ga", "Ga", "Ga", "Ga", "Ga", "Ga", "Ga", "P", "P", "P", "P", "P", "P", "P", "Ga", "Ga", "Ga", "Ga", "Ga", "Ga", "Ga", "P", "P", "P", "P", "P", "P", "P", "Ga", "Ga", "Ga", "Ga", "Ga", "Ga", "Ga", "P", "P", "P", "P", "P", "P", "P", "Ga", "Ga", "Ga", "Ga", "Ga", "Ga", "Ga", "P", "P", "P", "P", "P", "P", "P", "Ga", "Ga", "Ga", "Ga", "Ga", "Ga", "Ga", "P", "P", "P", "P", "P", "P", "P", "Ga", "Ga", "Ga", "Ga", "Ga", "Ga", "Ga", "P", "P", "P", "P", "P", "P", "P", "Ga", "Ga", "Ga", "Ga", "Ga", "Ga", "Ga", "Hf", "Hf", "Ni", "P", "P", "P", "P", "P", "P", "Hf", "Hf", "Hf", "Hf", "Hf", "Hf", "Ni", "Ni", "Ni", "Ni", "Ni", "P", "Hf", "Hf", "Hf", "Hf", "Hf", "Hf", "Hf", "Hf", "Hf", "Hf", "Hf", "Hf", "Ni", "Ni", "Ni", "Ni", "Ni", "Ni", "Hf", "Hf", "Hf", "Hf", "Hf", "Hf", "Hf", "Hf", "Hf", "Hf", "Hf", "Hf", "Ni", "Ni", "Ni", "Ni", "Ni", "Ni"], "cartesian_positions_angstrom": [[-7.538, 4.488, -14.562], [2.739, 7.116, -14.633], [-4.617, 3.146, -14.61], [-5.863, 9.566, -14.614], [0.536, 4.412, -14.637], [-2.45, 5.764, -14.61], [-0.156, 7.514, -13.769], [-3.027, 9.02, -13.681], [-10.377, 5.037, -13.594], [-5.286, 6.301, -13.619], [-8.198, 7.848, -13.577], [-1.741, 2.658, -13.635], [1.671, 5.773, -12.463], [-0.869, 5.048, -12.425], [-7.317, 10.226, -12.396], [-8.558, 3.16, -12.349], [-3.516, 4.439, -12.329], [-6.078, 3.897, -12.066], [-4.385, 1.856, -11.605], [-7.93, 5.882, -11.368], [0.583, 3.133, -11.27], [-5.634, 8.453, -11.399], [-2.576, 6.798, -11.5], [0.256, 7.185, -11.222], [-1.241, 0.476, -11.533], [-10.14, 4.201, -11.129], [-3.176, 9.488, -11.117], [-5.119, 5.764, -11.074], [-2.119, 3.042, -11.077], [-8.311, 8.662, -10.948], [-0.081, 5.383, -9.999], [-3.98, 4.082, -9.56], [-7.988, 3.56, -9.598], [2.043, 5.613, -8.923], [-9.676, 5.959, -8.934], [-1.503, 9.351, -9.052], [-6.495, 5.998, -8.958], [-0.971, 2.025, -8.966], [-5.916, 9.444, -8.8], [-2.041, 5.85, -8.784], [2.026, 7.733, -7.726], [-5.879, 3.845, -7.709], [-9.663, 3.886, -7.538], [-1.958, 3.777, -7.557], [-9.593, 7.711, -7.366], [-1.889, 7.72, -7.425], [-5.838, 7.624, -7.384], [-0.058, -0.014, -6.168], [-0.01, 3.872, -6.115], [-7.766, 3.855, -6.134], [-7.72, 7.713, -6.033], [0.109, 7.71, -6.186], [-3.862, 3.834, -6.143], [-3.84, 7.707, -6.12], [0.0, 1.927, -4.769], [0.0, 5.781, -4.769], [-7.708, 5.781, -4.769], [-7.708, 9.634, -4.769], [-3.854, 1.927, -4.769], [-3.854, 5.781, -4.769], [-3.854, 9.634, -4.769], [-5.781, 9.634, -3.406], [-9.634, 5.781, -3.406], [-1.927, 9.634, -3.406], [-5.781, 5.781, -3.406], [1.927, 5.781, -3.406], [-1.927, 1.927, -3.406], [-1.927, 5.781, -3.406], [-9.634, 3.854, -2.044], [1.927, 3.854, -2.044], [-5.781, 3.854, -2.044], [-5.781, 7.708, -2.044], [1.927, 7.708, -2.044], [-1.927, 3.854, -2.044], [-1.927, 7.708, -2.044], [-3.854, 7.708, -0.681], [-7.708, 3.854, -0.681], [0.0, 7.708, -0.681], [-3.854, 3.854, -0.681], [-7.708, 7.708, -0.681], [3.854, 7.708, -0.681], [0.0, 3.854, -0.681], [-3.854, 9.634, 0.681], [-7.708, 5.781, 0.681], [-3.854, 1.927, 0.681], [-3.854, 5.781, 0.681], [-7.708, 9.634, 0.681], [0.0, 1.927, 0.681], [0.0, 5.781, 0.681], [-1.927, 5.781, 2.044], [-1.927, 9.634, 2.044], [1.927, 5.781, 2.044], [-1.927, 1.927, 2.044], [-5.781, 5.781, 2.044], [-5.781, 9.634, 2.044], [-9.634, 5.781, 2.044], [-1.927, 7.708, 3.406], [-5.781, 3.854, 3.406], [1.927, 7.708, 3.406], [-1.927, 3.854, 3.406], [-5.781, 7.708, 3.406], [-9.634, 3.854, 3.406], [1.927, 3.854, 3.406], [0.0, 3.854, 4.769], [0.0, 7.708, 4.769], [-7.708, 7.708, 4.769], [3.854, 7.708, 4.769], [-3.854, 3.854, 4.769], [-3.854, 7.708, 4.769], [-7.708, 3.854, 4.769], [0.05, 5.784, 6.137], [-3.877, 1.925, 6.13], [-7.755, 9.623, 6.151], [-0.038, 1.915, 6.124], [-3.808, 5.779, 6.127], [-3.853, 9.644, 6.103], [-7.73, 5.779, 6.141], [-5.784, 9.642, 7.411], [-5.756, 5.759, 7.43], [-1.957, 9.614, 7.486], [-9.686, 5.837, 7.492], [-1.971, 1.917, 7.509], [-1.857, 5.763, 7.496], [1.919, 5.74, 7.617], [-1.866, 3.844, 8.845], [-5.678, 7.696, 8.805], [-9.724, 3.834, 8.843], [-5.774, 3.857, 8.866], [1.832, 7.712, 8.939], [1.905, 3.801, 8.996], [-1.909, 7.719, 8.916], [-0.098, 0.551, 10.189], [-7.747, 4.463, 10.185], [-7.656, 7.144, 10.223], [-3.736, 4.151, 10.24], [-3.783, 6.917, 10.219], [-0.064, 3.43, 10.393], [-0.006, 7.798, 10.465], [-5.475, 9.517, 10.669], [-6.07, 2.162, 10.962], [-7.714, 8.814, 11.959], [-7.028, 10.842, 12.27], [-3.861, 8.141, 12.388], [-0.674, 5.088, 12.432], [-9.243, 6.462, 12.528], [-2.674, 1.627, 12.564], [-5.83, 4.125, 12.6], [-3.43, 5.297, 12.734], [-0.072, 1.726, 12.722], [1.732, 6.56, 12.798], [-1.139, 7.895, 12.951], [-8.497, 4.022, 12.928], [-6.529, 6.753, 12.965], [-5.541, 9.268, 13.578], [-4.313, 2.764, 13.728], [-2.908, 9.844, 13.713], [-1.789, 3.45, 13.774], [0.904, 4.045, 13.794], [-8.367, 8.498, 14.078], [-3.859, 7.376, 14.959], [-7.331, 11.044, 14.944], [-0.913, 5.848, 15.016], [-2.583, 0.889, 15.056], [-9.021, 6.037, 15.13], [-6.069, 4.626, 15.128], [-8.393, 2.803, 15.978], [-3.226, 4.078, 16.016], [-0.288, 2.74, 16.018], [-1.586, 9.155, 16.019], [-6.665, 7.841, 16.008], [1.889, 5.483, 16.103], [-4.932, 6.001, 17.046], [0.142, 7.275, 17.048], [-10.127, 4.665, 17.02], [-7.534, 5.337, 17.161], [-2.414, 6.634, 17.058], [2.769, 7.896, 17.065], [-5.791, 3.493, 18.143], [-0.681, 4.792, 18.108], [-7.075, 9.91, 18.122], [-4.132, 8.487, 18.108], [-2.873, 2.006, 18.126], [-9.281, 7.198, 18.141], [-8.627, 3.96, 19.135], [-3.495, 5.3, 19.135], [1.649, 6.538, 19.132], [-6.425, 6.746, 19.136], [-1.337, 7.988, 19.142], [-0.029, 1.557, 19.085], [-8.163, 8.556, 20.16], [-3.06, 9.858, 20.183], [-1.78, 3.406, 20.083], [0.807, 4.062, 20.2], [-5.59, 9.209, 20.238], [-4.345, 2.76, 20.216]]}}], "notes_on_the_results": {"notes": ["in cells 1, 2 and 3 the two interfaces together are rich in the semiconductor's anions, as the search could choose among a face's endings and add atoms; a real contact with fewer to draw on could have another barrier", "in all of its cells the two crystals have mixed, so the interface isn't abrupt: the barrier there is that of the mixed layer found, and not of the contact's own crystal and face, and the interface energy includes the heat of that reaction, as far as this thin cell and short search let it go", "the search could add or remove atoms at the chemical potentials given, as if from a reservoir, and the interface energy includes what that gained; had the two crystals been their only source, with pure elements left over, the same cells would give −0.03 J/m², or less if those elements reacted in turn"]}, "run_times": ["structure search with the learned potential PET-MAD, 4 runs (148 to 195 atoms): 731 to 907 s each on 16 vCPUs (AMD EPYC, Intel Xeon).", "r²SCAN relaxation in our DFT code, 3 runs (148 to 195 atoms): 418 to 708 s each on 16 vCPUs (AMD EPYC).", "r²SCAN single point in our DFT code (148 atoms): 1,824 s on 16 vCPUs (AMD EPYC).", "r²SCAN single point in our DFT code (155 atoms): 338 s on 16 vCPUs (AMD EPYC).", "r²SCAN single point in our DFT code (195 atoms): 386 s on 60 vCPUs (AMD EPYC)."]}